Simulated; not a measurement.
{"formula": "Y2Rh5AlB2", "space_group": "P4/mbm", "property": "electric field gradients and quadrupole couplings", "method": {"name": "r²SCAN", "program": "dft", "known_error": "In our tests on 74 crystals, 83 quadrupole couplings of various elements lay typically 10% from the measured ones, and within 25% four times in five, though small ones can be far off."}, "notes": ["The gradients are for atoms at rest. Vzz is the tensor's principal value of largest size. A coupling is the size of eQVzz/h, for the isotope's tabulated quadrupole moment Q (Stone, IAEA, INDC(NDS)-0833, 2021). A site's number counts its element's sites in the structure's order."], "caution": "Some of these results are doubtful; see the notes after them.", "values": {"sites": {"Y": {"Vzz_1e21_V_per_m2": 10.1, "asymmetry": 0.45}, "Rh1": {"Vzz_1e21_V_per_m2": -9.01, "asymmetry": 0.18}, "Rh2": {"Vzz_1e21_V_per_m2": -4.88, "asymmetry": 0.02}, "Al": {"Vzz_1e21_V_per_m2": 1.71, "asymmetry": 0.0, "Vzz_axis": "along c", "isotope": "27Al", "quadrupole_coupling_size_MHz": 6.05, "highest_NQR_line_MHz": 1.81}, "B": {"Vzz_1e21_V_per_m2": -0.27, "asymmetry": 0.6, "isotope": "11B", "quadrupole_coupling_size_MHz": 0.268, "highest_NQR_line_MHz": 0.142}}}, "structure": {"cell": {"a": 9.491, "c": 3.135}, "sites": [["Y", "4g", 0.1761, 0.6761, 0], ["Rh", "2c", 0, 0.5, 0.5], ["Rh", "8j", 0.0693, 0.2195, 0.5], ["Al", "2a", 0, 0, 0], ["B", "4g", 0.3782, 0.8782, 0]], "relaxed_in": "r²SCAN", "starting_structure": "a calculated one from the Alexandria database"}, "ground_state": {"method": "r²SCAN", "program": "dft", "energy_above_hull_meV_per_atom": 0, "magnetic_order": "none"}, "notes_on_the_results": {"notes": ["By Löwdin's projections, Al's p orbital along the axis of Vzz holds 0.67 electrons, and the two across it 0.84 each on average. These counts move charge from anions to cations, so they compare only between sites with like neighbours, and to about 0.03 electron. In our tests an imbalance of under 0.2 electron followed the gradient poorly.", "At Y, Rh1, Rh2 and B, a coarser mesh of k-points may change the gradient by up to a quarter, or by 0.04 × 10²¹ V/m² where it is small."]}, "run_times": {"this_property": ["r²SCAN single point with electric field gradients, 2 runs (20 atoms): 12 s (324 k-points) and 15 s (640 k-points) on 16 vCPUs (AMD EPYC).", "r²SCAN single point (20 atoms, 324 k-points): 21 s on 16 vCPUs (AMD EPYC).", "Together these used 13 vCPU-minutes."]}}